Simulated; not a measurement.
{"formula": "Ba6Si2Sb", "space_group": "Immm", "property": "a calculation that gave no result", "of": {"calculation": "the spins' linear response", "settings": {"transition": "Curie", "functional": "r2SCAN"}}, "method": {"name": "the spins' linear response, for the crystal as relaxed in r²SCAN", "program": "dft"}, "caution": "The crystal's structure or ground state is in some doubt; see the notes after the results.", "structure": {"cell": {"a": 10.869, "b": 11.484, "c": 11.855}, "sites": [["Ba", "8l", 0, 0.2903, 0.2244], ["Ba", "8m", 0.2021, 0, 0.1788], ["Ba", "8n", 0.2829, 0.3169, 0], ["Si", "4g", 0, 0.1093, 0], ["Si", "4i", 0, 0, 0.3965], ["Sb", "2b", 0, 0.5, 0.5], ["Sb", "2d", 0.5, 0, 0.5]], "relaxed_in": "r²SCAN", "starting_structure": "a calculated one from the Alexandria database"}, "ground_state": {"method": "r²SCAN", "program": "dft", "energy_above_hull_meV_per_atom": 59, "magnetic_order": "ferromagnetic", "kind_of_order_is_decided_in_this_method": false}, "notes_on_the_results": {"notes": ["The calculation in r²SCAN gave no ordering temperature. The response couldn't be completed, as happens where a moment dies on the finer mesh or the state is unstable, so there are no values.", "The remaining notes are on the crystal's structure and ground state.", "The magnetic order is undecided, since a rougher run with opposed spins, which are slight within the atomic spheres, ended near or below parallel spins and wasn't followed up. DFT often gives a metal weak moments that the real one lacks, so this one's may not be real.", "In its magnetic order, a distortion shifts atoms by up to 0.03 Å, which is averaged out in the structure that is given."]}, "run_times": {"this_calculation": ["r²SCAN single point (18 atoms, 24 k-points, spin-polarised, light settings): 17 s on 16 vCPUs (AMD EPYC).", "r²SCAN single point with exchange couplings, stopped by an error (18 atoms, 5×5×5 k-mesh, spin-polarised): 2.9 min on 32 vCPUs (AMD EPYC).", "Together these used 97 vCPU-minutes."]}}